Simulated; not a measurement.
{"formula": "Ac3Al4Si6", "space_group": "P-3m1", "property": "optical response and colour of a metal", "method": {"name": "r²SCAN", "program": "dft", "known_error": "In our tests on 21 metals, its reflectance near 633 nm missed the measured one by 4 percentage points in the median, but by 19 to 28 in copper, TiN and AuAl₂, and in an earlier test by 38 in VN."}, "notes": ["The spectrum is that of independent particles, without local fields or spin–orbit coupling. The free electrons' damping isn't calculated, but taken as 0.1 eV. The transitions between bands are smeared by 0.1 eV, and their lifetimes, which would smooth peaks and dips, are left out.", "A reflectance is a flat surface's at normal incidence, and the colour is that of its mirror reflection in daylight. They and ε are means over polarisations. The film is free-standing and has that mean ε, and the sunlight is AM1.5G. The sphere is far smaller than the wavelength, and a value for a range is a mean over photon energy. The dip is the lowest clear local minimum from 390 to 750 nm, and its place is only rough.", "The lowest plasmon is taken as the first energy at which ε₁ rises through zero with an ε₂ under 2, or under 5 if that zero is sharp. The strongest peak of energy loss can lie far higher. Over 8 eV ε₁ often grazes zero, so the plasmon can be many eV wide, and another zero could have counted. Its energy hasn't been tested against measurement."], "structure": {"cell": {"a": 4.252, "c": 19.237}, "sites": [["Ac", "1a", 0, 0, 0], ["Ac", "2c", 0, 0, 0.3846], ["Al", "2d", "1/3", "2/3", 0.1407], ["Al", "2d", "1/3", "2/3", 0.7611], ["Si", "2d", "1/3", "2/3", 0.2729], ["Si", "2d", "1/3", "2/3", 0.5026], ["Si", "2d", "1/3", "2/3", 0.8927]], "relaxed_in": "r²SCAN", "starting_structure": "a guess, made by putting other elements into another crystal's structure, and relaxing or resizing it with learned potentials"}, "values": {"unscreened_plasma_energy_of_free_electrons_eV": 3.9, "least_unscreened_plasma_energy_over_polarisations_eV": 0.99, "polarisation_of_plasmon_and_onset": "across c", "lowest_plasmon_eV": 13.7, "interband_onset_eV": null, "reflectance_percent": {"450 nm": 45, "550 nm": 44, "633 nm": 42, "650 nm": 43}, "permittivity_at_633_nm": {"ε1": 5.3, "ε2": 14}, "dip_in_reflectance": {"wavelength_nm": 610, "reflectance_percent": 42}, "interband_ε2": {"0.5 eV": 43, "0.75 eV": 31, "1 eV": 17, "1.25 eV": 15, "1.5 eV": 18, "2 eV": 13, "3 eV": 16, "5 eV": 9.5}, "colour_CIELAB": {"L*": 72, "a*": -1, "b*": -2, "C*": 2}, "sunlight_absorbed_by_an_opaque_piece_percent": 48, "daylight_through_a_10_nm_film_percent": 29, "width_of_hyperbolic_range_eV": 0.12, "absorption_of_a_small_sphere_in_water_um2_per_um3": {"400 to 700 nm": 12, "700 to 1350 nm": 7.2}, "mean_interband_ε2_from_800_to_2500_nm": 22}, "ground_state": {"method": "r²SCAN", "program": "dft", "energy_above_hull_meV_per_atom": 1, "magnetic_order": "none"}, "notes_on_the_results": {"notes": ["The free electrons' plasma energy is 3.90 eV (4.7 across c and 1.0 along c). The plasmon is given for light polarised across c, where the crystal conducts best. That polarisation's ε₁ first rises through zero at 1.48 eV, but with an ε₂ of 12 that is too damped to count as a plasmon. The lowest zero that is sharp, or has little loss, is the plasmon at 13.70 eV.", "Up to 8 eV, the mean ε₂ of the transitions between bands has a local peak of 21 at 3.3 eV. For light polarised across c, the ε₂ of the transitions between bands is already over 1 at 0.3 eV, the lowest energy that is looked at, so no onset is given. A clear window, in which it stays under 1 just above the plasmon, is looked for only where the plasmon lies under 5 eV.", "At 633 nm, depending on the polarisation, it reflects 41% across c and 46% along c, a contrast of 6 points by the unrounded values.", "The absorption of a small sphere of it in water has no strong, clear peak between 0.5 and 5 eV, but rises to 46 μm² per μm³ by 5 eV. The sphere's plasmon needs ε₁ near −3.5 and a small ε₂.", "From 0.3 eV, the lowest energy that is looked at, to 0.42 eV the crystal is hyperbolic: ε₁ is negative for one polarisation and positive for another, and in both larger in size than ε₂. The loss matters least at 0.32 eV, where ε is −173 + 123i across c and 52 + 25i along c. Its upper end is set by the positive ε₁, and just beyond it ε is 47 + 48i along c."]}, "run_times": {"this_property": ["r²SCAN single point with independent-particle optics (13 atoms, 300 k-points, 121 empty bands, k·p interpolation between the k-points): 17 min on 16 vCPUs (Intel Xeon)."]}}